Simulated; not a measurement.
{"formula": "Y2BiFeO7", "space_group": "Imma", "property": "orbital make-up of the electronic states", "method": {"name": "r²SCAN+U (U = 2.5 eV on Fe), with Löwdin's projections of the states", "program": "our DFT code", "known_error": "In our tests on eleven compounds of Cr to Ni, VASP's U, which acts on other orbitals than our DFT code's, gave the d states 1 to 9 points more of the valence edge, in one made the lowest empty state another band's, and moved the d states' centre up by up to 0.4 eV and the anion's p down by up to 0.6 in the five where those were compared, while another choice of orbitals often changes a share by 10 to 60% of itself."}, "notes": ["Our DFT code projects the states on free atoms' orbitals, made orthogonal by Löwdin's method, and our own script averages over energy, so counts and shares are approximate.", "A shell's centre is the mean energy of the middle 80% of its filled states, over all its element's atoms, and its marks are the means around their 10% and 90% points. Its count includes its share of the bonds, so a formally empty shell has one too.", "What a shell has below the lowest energy that is counted, as in the 2s bands of N, O and F, is left out, so its count can be short.", "Energies are from the valence-band top, and states are counted down to −12 eV, or −17 for Bi 6s. A shell may have gaps between its marks, so its centre is a mean and needn't be a level. Weight in a distant band can pull a mark far out, and the centre too.", "The U lowers the filled states of the shell that it acts on and raises the empty ones, so these figures depend on its size.", "The shares of the highest filled and the lowest empty state are means over any states that are degenerate with them. Those within 0.3 eV can differ, since a flatter band nearby can outweigh that state.", "The rest of the states lies in shells that aren't named, such as most elements' outer s, or in no orbital, as between the atoms. Most metals' empty p shells aren't projected on, so their neighbours' counts and shares take in part of that weight.", "The d shell of Y is wide enough to take in part of the neighbours' states, so its weight in the filled states can be too high.", "These states are calculated without spin–orbit coupling, which would split Bi 6p.", "The remaining notes are on the crystal's structure and ground state.", "In our tests on oxides, the gap in r²SCAN with a U missed measured ones by 0.5 eV on average, and was about as often too wide as too narrow.", "r²SCAN+U can choose the wrong magnetic order, or give one to a crystal that really has none."], "structure": {"cell": {"a": 7.291, "b": 7.432, "c": 10.373}, "sites": [["Y", "4a", 0, 0, 0], ["Y", "4c", 0.25, 0.25, 0.25], ["Bi", "4b", 0, 0, 0.5], ["Fe", "4d", 0.25, 0.25, 0.75], ["O", "4e", 0, 0.25, 0.1243], ["O", "4e", 0, 0.25, 0.4034], ["O", "4e", 0, 0.25, 0.8293], ["O", "16j", 0.2165, 0.0379, 0.6265]], "relaxed_in": "r²SCAN+U (U = 2.5 eV on Fe)", "starting_structure": "a guess, made by putting other elements into another crystal's structure, and relaxing or resizing it with learned potentials"}, "values": {"filled_shells": {"Y 4d": {"electrons_per_atom": 1.1, "centre_eV": -3.51, "lower_mark_eV": -5.3, "upper_mark_eV": -1.8}, "Bi 6s": {"electrons_per_atom": 1.0, "centre_eV": -9.86, "lower_mark_eV": -10.4, "upper_mark_eV": -6.6}, "Bi 6p": {"electrons_per_atom": 1.1, "centre_eV": -5.25, "lower_mark_eV": -6.7, "upper_mark_eV": -3.1}, "Fe 3d": {"electrons_per_atom": 5.6, "centre_eV": -5.82, "lower_mark_eV": -6.9, "upper_mark_eV": -2.0}, "O 2p": {"electrons_per_atom": 5.0, "centre_eV": -3.08, "lower_mark_eV": -5.6, "upper_mark_eV": -1.2}}, "shares_within_0.3_eV_of_the_valence_band_top_percent": {"O 2p": 75, "Fe 3d": 18, "Y 4d": 2, "Bi 6s": 1, "the rest": 4}, "shares_within_0.3_eV_of_the_conduction_band_bottom_percent": {"O 2p": 48, "Bi 6s": 25, "Fe 3d": 9, "Y 4d": 3, "the rest": 15}, "shares_of_the_highest_filled_state_percent": {"O 2p": 78, "Fe 3d": 15, "Y 4d": 2, "the rest": 4}, "shares_of_the_lowest_empty_state_percent": {"O 2p": 44, "Bi 6s": 24, "Fe 3d": 9, "Y 4d": 3, "the rest": 20}}, "ground_state": {"method": "r²SCAN+U", "program": "our DFT code", "energy_above_hull_meV_per_atom": 20, "magnetic_order": "antiferromagnetic"}, "run_times": {"this_property": ["Our DFT code, r²SCAN+U single point with density of states (22 atoms, 5×5×5 k-mesh, 10×10×10 k-mesh for the density of states, spin-polarised): 1.8 min on 16 vCPUs (AMD EPYC)."]}}